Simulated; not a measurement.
{"series": "Ions by the loss of Cl from TaOClₙ, in the gas", "what_changes": "the number of Cl ligands, n", "about": "These values are gathered from the members' own records, and the series may have further members that aren't given here. A pair of members is compared in the methods that have both. The methods disagree on it if two put it in opposite orders, each by more than any stated margin, and it's otherwise too close to tell if one is within that margin. Signs are counted likewise. A percentage is null where the mean size is within the margin. Agreement between methods doesn't show that they're right.", "quantities": [{"quantity": "the threshold at 0 K of dissociative attachment, with the electron on what is lost, in eV", "methods_and_checks": ["A threshold is the least energy that an electron has to bring for the parts at rest, with no barrier or resonance calculated, and a negative one means that the step gives out energy. Single points in PySCF, in a triple-zeta basis with diffuse functions (quadruple zeta for CCSD(T)), on ωB97X-D3(BJ) structures, with a shared spin–orbit shift and, unless the value is vertical, zero-point energy. A member may never have been made. Each ion has the lowest form that any start reached. Other isomers weren't searched for, and may lie lower. Thresholds of attachment aren't checked against measurements."], "members": [{"member": "e⁻ + TaOCl → TaO + Cl⁻", "note": "The methods disagree on the spin of TaOCl: the triplet is lower in PBE0-D3(BJ), by up to 0.03 eV. The relaxed TaOCl is taken as the singlet in every method. In ωB97M-V, TaOCl is a mixture of spins (⟨S²⟩ is 0.64, against 0.00 for a pure singlet), and no energy is corrected for that. Its own record has more doubts."}, {"member": "e⁻ + TaOCl2 → TaOCl + Cl⁻", "note": "The methods disagree on the spin of TaOCl: the triplet is lower in PBE0-D3(BJ), by up to 0.03 eV. The relaxed TaOCl is taken as the singlet in every method. In ωB97M-V, TaOCl is a mixture of spins (⟨S²⟩ is 0.64, against 0.00 for a pure singlet), and no energy is corrected for that. Its own record has more doubts.", "ωB97M-V": 1.72, "PBE0-D3(BJ)": 1.8, "r²SCAN-D4": 1.84, "B2GP-PLYP-D3(BJ)": 1.86, "CCSD(T)": 1.77}, {"member": "e⁻ + TaOCl3 → TaOCl2 + Cl⁻", "ωB97M-V": 1.25, "PBE0-D3(BJ)": 1.33, "r²SCAN-D4": 1.36, "B2GP-PLYP-D3(BJ)": 1.42, "CCSD(T)": 1.3}]}, {"quantity": "the threshold at 0 K of dissociative ionisation, in eV", "methods_and_checks": ["A threshold is the least energy that an electron has to bring for the parts at rest, with no barrier or resonance calculated, and a negative one means that the step gives out energy. Single points in PySCF, in a triple-zeta basis with diffuse functions (quadruple zeta for CCSD(T)), on ωB97X-D3(BJ) structures, with a shared spin–orbit shift and, unless the value is vertical, zero-point energy. A member may never have been made. Each ion has the lowest form that any start reached. Other isomers weren't searched for, and may lie lower. The check that follows covers only the members that are marked as within it. On 16 measured thresholds of dissociative ionisation (of halomethanes, three hydrides and three carbonyls), ωB97M-V is off by a mean of 0.25 eV (2.1%), which passes the limit of 3% that was set beforehand, as do its trends."], "members": [{"member": "e⁻ + TaOCl → TaO⁺ + Cl + 2 e⁻", "note": "The methods disagree on the spin of TaOCl: the triplet is lower in PBE0-D3(BJ), by up to 0.03 eV. The relaxed TaOCl is taken as the singlet in every method. In ωB97M-V, TaOCl is a mixture of spins (⟨S²⟩ is 0.64, against 0.00 for a pure singlet), and no energy is corrected for that. Its own record has more doubts.", "ωB97M-V": 12.53, "PBE0-D3(BJ)": 12.41, "r²SCAN-D4": 12.54, "B2GP-PLYP-D3(BJ)": 12.34, "CCSD(T)": 12.34}, {"member": "e⁻ + TaOCl2 → TaOCl⁺ + Cl + 2 e⁻", "ωB97M-V": 13.22, "PBE0-D3(BJ)": 13.15, "r²SCAN-D4": 13.23, "B2GP-PLYP-D3(BJ)": 13.12, "CCSD(T)": 13.14}, {"member": "e⁻ + TaOCl3 → TaOCl2⁺ + Cl + 2 e⁻", "ωB97M-V": 13.56, "PBE0-D3(BJ)": 13.5, "r²SCAN-D4": 13.57, "B2GP-PLYP-D3(BJ)": 13.51, "CCSD(T)": 13.51}], "agreement": {"margin": 0.05, "all methods": {"on_each_member's_sign": {"agree": 3, "disagree": 0}, "on_each_pair's_order": {"agree": 3, "disagree": 0}}, "PBE0-D3(BJ) against ωB97M-V": {"on_each_member's_sign": {"agree": 3, "disagree": 0}, "on_each_pair's_order": {"agree": 3, "disagree": 0}, "mean_difference": -0.0833, "mean_absolute_difference_as_percent_of_the_mean_size": 0.6, "mean_absolute_difference_in_changes_between_members_as_percent_of_their_mean_size": 5.8}, "r²SCAN-D4 against ωB97M-V": {"on_each_member's_sign": {"agree": 3, "disagree": 0}, "on_each_pair's_order": {"agree": 3, "disagree": 0}, "mean_difference": 0.01, "mean_absolute_difference_as_percent_of_the_mean_size": 0.1, "mean_absolute_difference_in_changes_between_members_as_percent_of_their_mean_size": 0.0}, "B2GP-PLYP-D3(BJ) against ωB97M-V": {"on_each_member's_sign": {"agree": 3, "disagree": 0}, "on_each_pair's_order": {"agree": 3, "disagree": 0}, "mean_difference": -0.113, "mean_absolute_difference_as_percent_of_the_mean_size": 0.9, "mean_absolute_difference_in_changes_between_members_as_percent_of_their_mean_size": 13.6}, "CCSD(T) against ωB97M-V": {"on_each_member's_sign": {"agree": 3, "disagree": 0}, "on_each_pair's_order": {"agree": 3, "disagree": 0}, "mean_difference": -0.107, "mean_absolute_difference_as_percent_of_the_mean_size": 0.8, "mean_absolute_difference_in_changes_between_members_as_percent_of_their_mean_size": 13.6}}}, {"quantity": "the threshold at 0 K of dissociative attachment, with the electron on what remains, in eV", "methods_and_checks": ["A threshold is the least energy that an electron has to bring for the parts at rest, with no barrier or resonance calculated, and a negative one means that the step gives out energy. Single points in PySCF, in a triple-zeta basis with diffuse functions (quadruple zeta for CCSD(T)), on ωB97X-D3(BJ) structures, with a shared spin–orbit shift and, unless the value is vertical, zero-point energy. A member may never have been made. Each ion has the lowest form that any start reached. Other isomers weren't searched for, and may lie lower. Thresholds of attachment aren't checked against measurements."], "members": [{"member": "e⁻ + TaOCl → TaO⁻ + Cl", "note": "The methods disagree on the spin of TaOCl: the triplet is lower in PBE0-D3(BJ), by up to 0.03 eV. The relaxed TaOCl is taken as the singlet in every method. Its own record has more doubts.", "ωB97M-V": 3.53, "PBE0-D3(BJ)": 3.53, "r²SCAN-D4": 3.76, "B2GP-PLYP-D3(BJ)": 3.66, "CCSD(T)": 3.36}, {"member": "e⁻ + TaOCl2 → TaOCl⁻ + Cl", "ωB97M-V": 3.36, "PBE0-D3(BJ)": 3.49, "r²SCAN-D4": 3.58, "B2GP-PLYP-D3(BJ)": 3.47, "CCSD(T)": 3.3}, {"member": "e⁻ + TaOCl3 → TaOCl2⁻ + Cl", "ωB97M-V": 2.88, "PBE0-D3(BJ)": 3.07, "r²SCAN-D4": 3.23, "B2GP-PLYP-D3(BJ)": 3.03, "CCSD(T)": 2.82}], "agreement": {"margin": 0.05, "all methods": {"on_each_member's_sign": {"agree": 3, "disagree": 0}, "on_each_pair's_order": {"agree": 2, "disagree": 0, "too_close_to_tell": 1}}, "PBE0-D3(BJ) against ωB97M-V": {"on_each_member's_sign": {"agree": 3, "disagree": 0}, "on_each_pair's_order": {"agree": 2, "disagree": 0, "too_close_to_tell": 1}, "mean_difference": 0.107, "mean_absolute_difference_as_percent_of_the_mean_size": 3.3, "mean_absolute_difference_in_changes_between_members_as_percent_of_their_mean_size": 29.2}, "r²SCAN-D4 against ωB97M-V": {"on_each_member's_sign": {"agree": 3, "disagree": 0}, "on_each_pair's_order": {"agree": 3, "disagree": 0}, "mean_difference": 0.267, "mean_absolute_difference_as_percent_of_the_mean_size": 8.2, "mean_absolute_difference_in_changes_between_members_as_percent_of_their_mean_size": 20.0}, "B2GP-PLYP-D3(BJ) against ωB97M-V": {"on_each_member's_sign": {"agree": 3, "disagree": 0}, "on_each_pair's_order": {"agree": 3, "disagree": 0}, "mean_difference": 0.13, "mean_absolute_difference_as_percent_of_the_mean_size": 4.0, "mean_absolute_difference_in_changes_between_members_as_percent_of_their_mean_size": 6.2}, "CCSD(T) against ωB97M-V": {"on_each_member's_sign": {"agree": 3, "disagree": 0}, "on_each_pair's_order": {"agree": 3, "disagree": 0}, "mean_difference": -0.0967, "mean_absolute_difference_as_percent_of_the_mean_size": 3.0, "mean_absolute_difference_in_changes_between_members_as_percent_of_their_mean_size": 16.9}}}]}